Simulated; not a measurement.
{"formula": "Tm6UO12", "space_group": "R-3", "property": "point defect", "of": {"defect": "Cl on O's site", "site": ["O", "18f", 0.029, 0.2187, 0.3964]}, "method": {"name": "r²SCAN supercell at one k-point, searched from several starting structures in PBEsol, corrected for its size, and set against HSE06's band edges", "program": "VASP 6.6.1, with our DFT code for the band edges and the permittivity, and pydefect 0.10.1 for the correction"}, "notes": ["Charges from +1 to −1 were calculated, in a supercell of 76 atoms whose images lie 9.8 Å apart. There, at one mean-value k-point, away from Γ, VASP relaxed eleven defect structures with PBEsol, and then, with r²SCAN, the best at each charge that the defect held. A relaxation stops, often at its first step in the second functional, once it is predicted to gain under 4 meV more in the first or 8 meV in the second, and that gain is counted. One that runs out of steps may have up to 50 meV left. The size correction (after Kumagai and Oba) uses a static permittivity of 13.9 to 15.1 by axis. Of two sites it is on the one that is lowest at a charge of +1, by 0.27 eV in PBEsol. Its other charges were started only there, and on another site its levels may differ.", "Only the nearest neighbours are listed, so longer bonds may be left out.", "The remaining notes are on the crystal's structure and ground state.", "Tm is calculated as trivalent, with its 4f electrons held in the core, so their moment and levels are left out. Its PAW file is pslibrary's, regenerated with an added f projector that was set by agreement with VASP.", "Tm's empty 4f level may really lie below the conduction band, and narrow the gap.", "Where empty 5f levels set the gap, that in r²SCAN can be far narrower than a hybrid functional's, and we haven't tested it against measurement.", "With spin–orbit coupling a gap in r²SCAN is usually too narrow, so it needn't be nearer the real one than the gap without.", "The ground state's values with spin–orbit coupling are our DFT code's without it, plus the changes that VASP finds in r²SCAN, since our DFT code can't add it with our PAW files that hold 4f electrons in the core."], "caution": "Some of these results are doubtful; see the notes after them.", "structure": {"cell": {"a": 9.787, "c": 9.18}, "sites": [["Tm", "18f", 0.0356, 0.2499, 0.6403], ["U", "3a", 0, 0, 0], ["O", "18f", 0.029, 0.2187, 0.3964], ["O", "18f", 0.0331, 0.1976, 0.8851]], "relaxed_in": "r²SCAN", "starting_structure": "a calculated one from the Open Quantum Materials Database"}, "values": {"stable_charges": null, "transition_levels": null, "formation_energy_with_fermi_level_at_valence_band_top_eV": null, "formation_energy_with_fermi_level_in_mid_gap_eV": null}, "ground_state": {"method": "r²SCAN", "program": "our DFT code", "energy_above_hull_meV_per_atom": 0, "magnetic_order_without_4f_moments": "none"}, "notes_on_the_results": {"notes": ["The band edges are HSE06's, by our DFT code, 3.7 eV apart. Aligned by the mean electrostatic potential, HSE06's valence-band top lies 0.73 eV below r²SCAN's, and its conduction-band bottom 0.88 eV above r²SCAN's, whose gap is 2.11 eV with the supercell's settings. These values leave out spin–orbit coupling, which narrows the ground state's gap by 0.18 eV. The 4f electrons of Tm are held in the core, so any band edge, level or trapping that they would bring is left out. Unless it is said below, a deep level stays put while those edges move, so its depth changes by that edge's shift.", "The defect's levels aren't settled, since at a charge of −1 a run didn't finish or didn't settle.", "The study goes on without counting those runs of the defect, so none of the numbers below is settled. That leaves no calculated state at a charge of −1, though one there may be stable. It may lie far lower, so any formation energy below may be far too high, and any charge beyond those that were calculated is a guess. As the Fermi level rises through the gap, the defect's charge goes from +1 to 0. (+1/0) lies 2.57 eV above the valence-band top and 1.15 eV below the conduction-band bottom. A missing state could only deepen the donor level.", "At a charge of +1, it has 4 Tm at 2.43 to 2.70 Å and 5 O at 2.75 to 2.95 Å, where O had 4 Tm at 2.17 to 2.26 Å and 4 O at 2.75 to 2.93 Å, and lies 0.4 Å off the site. At a charge of 0, with one unpaired electron and 64% of the atoms' spin on one U, it has 4 Tm at 2.44 to 2.71 Å and 5 O at 2.76 to 2.94 Å, where O had 4 Tm at 2.17 to 2.26 Å and 4 O at 2.75 to 2.93 Å, and lies 0.4 Å off the site.", "Formation energy, not settled: 1.08 eV with the Fermi level in mid-gap (−0.78 eV at the valence-band top and 1.79 eV at the conduction-band bottom), under the conditions of growth that favour the defect most, with chemical potentials, counted from the elements at 0 K, of −2.11 eV for Cl and −3.18 eV for O, in equilibrium with solid Tm₂O₃ from the Materials Project, solid TmOCl from the Materials Project and solid TmUO₄ (structure by analogy). Where the energy is below zero, the defect would form until it had moved the Fermi level. The competing phases have Tm only as trivalent, so a real phase with another valence could raise the defect's least cost.", "At a charge of 0 the defect can capture a hole from the valence-band top, which frees 2.57 eV. Its luminescence isn't settled, since its levels aren't, so these numbers are only for information. The atoms then move, by 1.0 amu^½ Å in mass-weighted distance, and give 0.52 eV to phonons, so the emission peaks at 2.05 eV. Of that relaxation, 0.24 eV is the correction for the cell's size, mostly for the ions' polarisation beyond it. The motion and its forces are only those within the cell. By the forces that set off that motion, the phonons' mean energy is 80 meV, and so the Huang–Rhys factor is 6.5. That makes the band 0.48 eV wide at half its height in the cold, and 0.50 eV at 300 K. The two states' parabolas cross 2.0 eV up, which is the classical barrier to capture without light. Any error in HSE06's gap passes into these energies.", "At a charge of −1 at least one starting structure didn't settle, or rearranged the whole cell, and is left out. Much of the conduction-band bottom lies on U, whose 5f levels r²SCAN misplaces, so the defect's levels are less sure than usual. At a charge of −1 the extra electrons spread widely from each of the search's usual starting structures that settled in PBEsol, whose conduction band lies too low. A DX centre isn't ruled out.", "The remaining notes are on the crystal's structure and ground state.", "The ground state's band edges weren't searched for again with spin–orbit coupling, so its gap with that may be too wide."], "on_the_method": {"known_error": "Twenty donors' levels were 0.15 eV from measured ones on average, but the seven deeper than 0.1 eV were 0.4 off and the worst 1.4; formation energies were 0.5 eV off for Schottky and Frenkel pairs, nearly all in halides, and a like calculation of neutral oxygen vacancies was 0.8 eV off."}}, "run_times": {"this_property": ["Our DFT code, r²SCAN single point (19 atoms, 54 k-points): 11 s on 4 vCPUs (AMD EPYC).", "Our DFT code, HSE06 single point with band energies (19 atoms, 54 k-points, bands at 1 k-point): 93 s on 16 vCPUs (AMD EPYC).", "Our DFT code, r²SCAN single point with band energies (19 atoms, 100 k-points, bands at 4 k-points): 16 s on 4 vCPUs (AMD EPYC).", "Our DFT code, r²SCAN DFPT Γ-point phonons, permittivity and Born charges with their ground state (19 atoms, 81 k-points, 200-point k-mesh for the field's response in a reduced basis): 10 min on 16 vCPUs (AMD EPYC).", "pydefect, finite-size charge corrections, 11 runs: 2 to 3 s each on 4 vCPUs, summing to 26 s.", "Its runs, timed or not, include those on the perfect crystal, and any on an element, but not those behind its hull of competing phases."]}}